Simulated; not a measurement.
{"material": "amorphous Al₀.₈Mg₀.₂O₁.₄ on monolayer MoSe₂", "family": "amorphous insulators on monolayer channels", "design": {"channel": "MoSe2", "host": "Al", "guest": "Mg", "share": 0.2, "nitrogen": 0}, "what": "one periodic stack of amorphous Al₀.₈Mg₀.₂O₁.₄ and monolayer MoSe₂, with two interfaces", "formula": "Al48Mg12Mo12H8O88Se24", "method": "A stack is periodic, with one perfect trigonal prismatic sheet of 12 formula units between the two faces of a film of the insulator. The film was melted and quenched alone by the learned potential PET-MAD, with every mass set to 25 u, and four hydrogens on each face, which extra anions balance (two H₂O in an oxide). Restraints kept it within 21 Å, the anions apart, and each hydrogen on an anion near its face. That potential, with D3's dispersion, laid the sheet on the film and set the stack's height. Then r²SCAN+rVV10 relaxed its atoms for up to about eight steps at Γ, and r²SCAN at one other k-point lined up the sheet and the film's middle by the potentials at their atoms. The insulator's edges are medians over 6 cells of the glass alone, which PET-MAD quenched and r²SCAN relaxed. They are from PBE0 with 1/ε∞ of exact exchange, in one snapshot of PET-MAD's zero-point and 300 K vibrations. The sheet is cut from the 2H crystal, as r²SCAN+rVV10 relaxes that. Its edges are the free sheet's in HSE06, each moved as spin–orbit coupling moves r²SCAN's. The code is our DFT code, but for the crystal, the spin–orbit shifts and the glass's ε∞, which are VASP's.", "check_against_measurements": {"summary": "This method failed its check, against 20 barriers for holes by photoemission on MoS₂ and WS₂ of one or more layers. A change of insulator was 1.31 eV off (root mean square), where 0.5 was allowed and predicting no change gives 1.28. The values were 1.0 eV off, and the worst, one each of TiO₂ and ZnO, 2.5 eV. Three changes of channel on silica were 0.95 eV off, against 0.57. Six conduction edges by internal photoemission were from 0.4 eV too low to 1.4 eV too high. These figures are from before hydrogen was tethered to the anions in the melt. The channel's gap, which the barrier for electrons subtracts, is unchecked, as are the density, the permittivity and the bonds.", "properties": {}}, "caveats": ["The barriers rest on the dipoles of the film's faces, which the potential and the assumed amount of hydrogen set, and the standard errors leave that out. The potential feels no long-range field, and nothing keeps a film unpolarised. So a stack's barriers are for the film's middle, between faces whose own can differ by 2 eV. An insulator that is grown on a sheet may meet it quite differently, and its screening of the sheet's gap isn't included.", "A stack has a gap if r²SCAN gives it over 0.3 eV at its one k-point. The others are averaged in, and the mean is unsound if they are the majority.", "By our own rule, a cell is partly crystallised if its cations' strongest Bragg peak is over half a perfect crystal's. Glassy ones have 0.15 to 0.4 of it, and some lie between.", "The hybrid's gaps of these glasses can miss those of real films by about 2 eV either way. Silica's is 9.9 eV against a measured 8.9 (Afanas'ev and Stesmans, 2000).", "The quick quench leaves defects in some films, such as molecules of water, or silicon with under four anions."], "this_stack": {"electron_barrier_ev": 2.009, "hole_barrier_ev": 3.174, "r2scan_gap_at_one_k_point_ev": 1.988}, "mean_of_all_stacks": {"electron_barrier_ev": 2.07, "hole_barrier_ev": 3.113, "percent_with_a_gap": 100.0}, "partly_crystallised": false, "strongest_bragg_peak_of_the_cations": 0.224, "closest_pair_across_without_hydrogen": {"atoms": "Se–O", "angstrom": 3.04}, "hydrogens_on_no_anion": 0, "oxygens_with_two_or_more_hydrogens": 0, "quench_ps": 14.7, "structure_from_learned_potential": {"lattice_angstrom": [[11.46, 0.0, 0.0], [-5.73, 9.924, 0.0], [0.0, 0.0, 25.963]], "sites_fractional": [["Mo", 0.1696, 0.6755, 0.0662], ["Se", 0.8375, 0.3416, 0.0012], ["Se", 0.8355, 0.3413, 0.1292], ["Mo", 0.3368, 0.0094, 0.0653], ["Se", 0.0039, 0.6751, 0.0014], ["Se", 0.0001, 0.6745, 0.1284], ["Mo", 0.1701, 0.1764, 0.0665], ["Se", 0.8364, 0.8415, 0.0013], ["Se", 0.8367, 0.8417, 0.1289], ["Mo", 0.3377, 0.5084, 0.0666], ["Se", 0.0039, 0.1753, 0.002], ["Se", 0.0019, 0.1745, 0.13], ["Mo", 0.5044, 0.842, 0.0656], ["Se", 0.1707, 0.5082, 0.0037], ["Se", 0.169, 0.5075, 0.1296], ["Mo", 0.503, 0.3427, 0.0657], ["Se", 0.1708, 0.0113, 0.0026], ["Se", 0.1684, 0.0073, 0.129], ["Mo", 0.6697, 0.6747, 0.0655], ["Se", 0.3362, 0.3423, 0.0023], ["Se", 0.3371, 0.3416, 0.1304], ["Mo", 0.8369, 0.0085, 0.0654], ["Se", 0.5026, 0.6742, 0.0021], ["Se", 0.5044, 0.6761, 0.1297], ["Mo", 0.6713, 0.1746, 0.0649], ["Se", 0.3358, 0.8412, 0.0019], ["Se", 0.339, 0.8448, 0.1289], ["Mo", 0.8353, 0.5071, 0.065], ["Se", 0.5033, 0.1756, 0.0016], ["Se", 0.5061, 0.1765, 0.1278], ["Mo", 0.0028, 0.8421, 0.0649], ["Se", 0.6688, 0.508, 0.0017], ["Se", 0.67, 0.5086, 0.1293], ["Mo", 0.0021, 0.3405, 0.0661], ["Se", 0.6701, 0.0072, 0.0014], ["Se", 0.6708, 0.0087, 0.1291], ["O", 0.4393, 0.2039, 0.7376], ["Al", 0.7806, 0.5146, 0.488], ["Al", 0.9123, 0.9499, 0.5978], ["Mg", 0.349, 0.0121, 0.3471], ["Mg", 0.1285, 0.6038, 0.2924], ["O", 0.1022, 0.0854, 0.5955], ["O", 0.9139, 0.9247, 0.529], ["O", 0.898, 0.9279, 0.7369], ["Al", 0.1687, 0.204, 0.5424], ["O", 0.6872, 0.3709, 0.6866], ["O", 0.4856, 0.6594, 0.54], ["O", 0.1887, 0.9574, 0.7901], ["Al", 0.6015, 0.9964, 0.75], ["O", 0.3458, 0.1041, 0.2353], ["O", 0.4258, 0.907, 0.7525], ["Mg", 0.1584, 0.3156, 0.4444], ["Al", 0.904, 0.6745, 0.6475], ["Al", 0.4154, 0.5709, 0.4139], ["Al", 0.2749, 0.092, 0.7509], ["O", 0.7594, 0.5374, 0.7695], ["O", 0.4144, 0.6678, 0.7814], ["Al", 0.6541, 0.8538, 0.4332], ["O", 0.8347, 0.9425, 0.4219], ["O", 0.709, 0.8132, 0.6021], ["O", 0.1229, 0.3473, 0.8263], ["O", 0.5202, 0.9192, 0.2673], ["Al", 0.6341, 0.2348, 0.3939], ["O", 0.2583, 0.7912, 0.8402], ["O", 0.9581, 0.8186, 0.6085], ["O", 0.5515, 0.1796, 0.5542], ["O", 0.0565, 0.2702, 0.3524], ["O", 0.3109, 0.2098, 0.5168], ["O", 0.07, 0.4293, 0.4443], ["Al", 0.8346, 0.3869, 0.6531], ["O", 0.4466, 0.5785, 0.6434], ["O", 0.8366, 0.7106, 0.3634], ["Al", 0.7094, 0.0751, 0.6361], ["Mg", 0.0306, 0.8647, 0.7411], ["O", 0.6004, 0.9779, 0.5847], ["Al", 0.9159, 0.8762, 0.3843], ["Al", 0.9843, 0.8178, 0.5386], ["O", 0.2732, 0.6769, 0.6969], ["O", 0.4006, 0.8741, 0.5037], ["O", 0.9406, 0.1837, 0.7489], ["Al", 0.4005, 0.6183, 0.707], ["Al", 0.2622, 0.8092, 0.545], ["O", 0.5836, 0.7373, 0.7108], ["Al", 0.8601, 0.2823, 0.7588], ["O", 0.1754, 0.7096, 0.23], ["Al", 0.8721, 0.0453, 0.7033], ["O", 0.0562, 0.1677, 0.492], ["Al", 0.1406, 0.5848, 0.4093], ["O", 0.3304, 0.9743, 0.4208], ["Al", 0.1381, 0.5146, 0.7177], ["Al", 0.0724, 0.4623, 0.832], ["O", 0.6246, 0.5049, 0.4837], ["O", 0.6811, 0.1791, 0.754], ["O", 0.8041, 0.2464, 0.6201], ["O", 0.1926, 0.9998, 0.6924], ["O", 0.8404, 0.1702, 0.4816], ["O", 0.4299, 0.4701, 0.3638], ["Al", 0.471, 0.971, 0.448], ["O", 0.0419, 0.5921, 0.3576], ["O", 0.9952, 0.0057, 0.3358], ["O", 0.2337, 0.233, 0.4024], ["O", 0.3737, 0.1367, 0.6119], ["Al", 0.8326, 0.9277, 0.8008], ["O", 0.4933, 0.4721, 0.7316], ["O", 0.5229, 0.7016, 0.3072], ["Al", 0.6281, 0.6938, 0.6509], ["O", 0.0448, 0.862, 0.4142], ["O", 0.7599, 0.5827, 0.8852], ["Al", 0.9032, 0.2736, 0.3356], ["O", 0.9543, 0.4169, 0.7072], ["O", 0.3505, 0.4751, 0.4715], ["O", 0.1106, 0.887, 0.9009], ["O", 0.9071, 0.5364, 0.6189], ["O", 0.8814, 0.0581, 0.6363], ["O", 0.3068, 0.6271, 0.3938], ["Al", 0.4685, 0.0455, 0.6015], ["O", 0.5409, 0.8971, 0.4042], ["O", 0.7953, 0.1163, 0.3098], ["O", 0.6728, 0.926, 0.7935], ["Al", 0.3316, 0.2363, 0.2653], ["O", 0.287, 0.8333, 0.3196], ["O", 0.4418, 0.4075, 0.2631], ["O", 0.6891, 0.9112, 0.4977], ["Mg", 0.9499, 0.5748, 0.7634], ["O", 0.1752, 0.6326, 0.5495], ["O", 0.3166, 0.1672, 0.3293], ["O", 0.9933, 0.3896, 0.2846], ["Al", 0.9636, 0.67, 0.3932], ["Al", 0.8939, 0.3271, 0.4527], ["O", 0.5871, 0.6818, 0.4225], ["O", 0.1534, 0.873, 0.5194], ["Al", 0.8811, 0.0369, 0.4848], ["O", 0.5545, 0.123, 0.3412], ["Mg", 0.2338, 0.8262, 0.6742], ["O", 0.9754, 0.7316, 0.8089], ["Mg", 0.9812, 0.5407, 0.5494], ["Al", 0.1263, 0.3565, 0.2895], ["O", 0.2963, 0.2863, 0.6605], ["O", 0.1164, 0.567, 0.8854], ["Al", 0.5901, 0.7481, 0.7789], ["O", 0.1718, 0.2314, 0.2764], ["Al", 0.315, 0.7482, 0.7804], ["Mg", 0.6697, 0.5579, 0.4007], ["O", 0.2109, 0.2056, 0.7627], ["O", 0.1111, 0.6962, 0.4442], ["Al", 0.4984, 0.5179, 0.5149], ["Al", 0.6276, 0.0515, 0.3036], ["O", 0.8168, 0.2977, 0.389], ["O", 0.7332, 0.6253, 0.6684], ["O", 0.2489, 0.4511, 0.7172], ["O", 0.5958, 0.1427, 0.4515], ["O", 0.9706, 0.0459, 0.8326], ["O", 0.7272, 0.7472, 0.8115], ["O", 0.1405, 0.5894, 0.7788], ["O", 0.9079, 0.3988, 0.8078], ["O", 0.5627, 0.3412, 0.391], ["O", 0.8315, 0.3916, 0.5041], ["Al", 0.1328, 0.844, 0.8404], ["Al", 0.4207, 0.5247, 0.298], ["Al", 0.3243, 0.3474, 0.7248], ["Al", 0.142, 0.1701, 0.3443], ["O", 0.5553, 0.089, 0.6616], ["O", 0.7033, 0.0039, 0.6978], ["Al", 0.6024, 0.8344, 0.5544], ["O", 0.3181, 0.8824, 0.6064], ["O", 0.2637, 0.5167, 0.2883], ["O", 0.8265, 0.5373, 0.4245], ["O", 0.8964, 0.6479, 0.5256], ["Al", 0.6526, 0.4934, 0.7173], ["O", 0.2286, 0.3762, 0.5691], ["Al", 0.7977, 0.642, 0.8238], ["Al", 0.4421, 0.2437, 0.5568], ["Mg", 0.2793, 0.5493, 0.5313], ["O", 0.4864, 0.4184, 0.5726], ["Al", 0.2286, 0.113, 0.6403], ["Al", 0.1774, 0.8702, 0.4507], ["Mg", 0.3378, 0.8763, 0.2479], ["Al", 0.0683, 0.1946, 0.7985], ["Al", 0.3601, 0.4179, 0.6135], ["Mg", 0.6971, 0.1808, 0.5198], ["Al", 0.3982, 0.3005, 0.3778], ["Mg", 0.4178, 0.784, 0.3449], ["Al", 0.5738, 0.2053, 0.7087], ["O", 0.0209, 0.7151, 0.6994], ["H", 0.3819, 0.1224, 0.2006], ["H", 0.5456, 0.7645, 0.2786], ["H", 0.9294, 0.024, 0.3192], ["H", 0.1456, 0.6657, 0.1973], ["H", 0.7994, 0.5329, 0.899], ["H", 0.058, 0.9309, 0.9028], ["H", 0.2205, 0.7111, 0.8643], ["H", 0.1321, 0.5399, 0.9186]]}, "structure_after_r2scan": {"lattice_angstrom": [[11.46, 0.0, 0.0], [-5.73, 9.924, 0.0], [0.0, 0.0, 25.963]], "sites_fractional": [["Mo", 0.1927, 0.7204, 0.0637], ["Se", 0.8595, 0.3865, 0.9987], ["Se", 0.8597, 0.3859, 0.1274], ["Mo", 0.3602, 0.0541, 0.063], ["Se", 0.0263, 0.7186, 0.9989], ["Se", 0.0253, 0.7202, 0.1272], ["Mo", 0.1935, 0.2212, 0.0631], ["Se", 0.8602, 0.8858, 0.9985], ["Se", 0.861, 0.8868, 0.1269], ["Mo", 0.3627, 0.5531, 0.0635], ["Se", 0.0267, 0.2195, 0.9986], ["Se", 0.0258, 0.2189, 0.1273], ["Mo", 0.5271, 0.8864, 0.0631], ["Se", 0.1947, 0.553, 0.0011], ["Se", 0.1929, 0.5499, 0.126], ["Mo", 0.5266, 0.3869, 0.0636], ["Se", 0.1941, 0.0551, 0.9992], ["Se", 0.1918, 0.0533, 0.1265], ["Mo", 0.694, 0.7203, 0.0633], ["Se", 0.3612, 0.3869, 0.999], ["Se", 0.3601, 0.3861, 0.1277], ["Mo", 0.8605, 0.0527, 0.0628], ["Se", 0.5275, 0.72, 0.9991], ["Se", 0.5279, 0.7205, 0.1276], ["Mo", 0.6939, 0.2197, 0.0629], ["Se", 0.3592, 0.8865, 0.9993], ["Se", 0.3614, 0.8883, 0.1271], ["Mo", 0.86, 0.5529, 0.0633], ["Se", 0.527, 0.2207, 0.9991], ["Se", 0.528, 0.2206, 0.1268], ["Mo", 0.0266, 0.886, 0.0625], ["Se", 0.6931, 0.5532, 0.9998], ["Se", 0.6937, 0.5537, 0.1276], ["Mo", 0.0245, 0.3841, 0.063], ["Se", 0.6933, 0.0526, 0.9989], ["Se", 0.6944, 0.0531, 0.1269], ["O", 0.4304, 0.192, 0.737], ["Al", 0.7773, 0.5076, 0.4894], ["Al", 0.905, 0.9409, 0.5975], ["Mg", 0.3473, 0.9976, 0.3485], ["Mg", 0.1343, 0.6114, 0.2931], ["O", 0.0952, 0.0774, 0.5939], ["O", 0.9066, 0.9146, 0.5289], ["O", 0.8895, 0.9185, 0.7372], ["Al", 0.1637, 0.1956, 0.5405], ["O", 0.6788, 0.3606, 0.6856], ["O", 0.4779, 0.6494, 0.5391], ["O", 0.1805, 0.9468, 0.7887], ["Al", 0.5938, 0.9869, 0.7496], ["O", 0.3489, 0.087, 0.2376], ["O", 0.418, 0.8967, 0.7534], ["Mg", 0.1488, 0.3002, 0.4401], ["Al", 0.8954, 0.6659, 0.6472], ["Al", 0.4088, 0.5568, 0.4129], ["Al", 0.2656, 0.0834, 0.7502], ["O", 0.7544, 0.5315, 0.7669], ["O", 0.4054, 0.6602, 0.7816], ["Al", 0.6523, 0.8421, 0.4316], ["O", 0.8315, 0.9284, 0.4229], ["O", 0.7, 0.8051, 0.6014], ["O", 0.1116, 0.3378, 0.8271], ["O", 0.5195, 0.9038, 0.2842], ["Al", 0.6331, 0.2298, 0.3985], ["O", 0.2476, 0.7846, 0.8421], ["O", 0.9527, 0.8111, 0.6086], ["O", 0.546, 0.1728, 0.5554], ["O", 0.061, 0.264, 0.3587], ["O", 0.3074, 0.2013, 0.517], ["O", 0.0681, 0.4219, 0.4469], ["Al", 0.8264, 0.3772, 0.6523], ["O", 0.4371, 0.5706, 0.643], ["O", 0.8324, 0.6986, 0.3631], ["Al", 0.7026, 0.0649, 0.6358], ["Mg", 0.0221, 0.8559, 0.7406], ["O", 0.5973, 0.9725, 0.5829], ["Al", 0.9122, 0.8647, 0.3835], ["Al", 0.982, 0.812, 0.5388], ["O", 0.2627, 0.6664, 0.6933], ["O", 0.399, 0.8574, 0.5017], ["O", 0.9331, 0.1754, 0.7488], ["Al", 0.3907, 0.6127, 0.7059], ["Al", 0.2608, 0.7999, 0.5437], ["O", 0.5741, 0.728, 0.7106], ["Al", 0.8526, 0.2744, 0.7584], ["O", 0.198, 0.7101, 0.2286], ["Al", 0.8654, 0.0366, 0.7033], ["O", 0.0521, 0.1558, 0.4897], ["Al", 0.1363, 0.5738, 0.4093], ["O", 0.3282, 0.9618, 0.4216], ["Al", 0.1305, 0.5081, 0.7167], ["Al", 0.0632, 0.4547, 0.8312], ["O", 0.6225, 0.501, 0.4851], ["O", 0.6738, 0.1701, 0.7536], ["O", 0.7964, 0.2362, 0.6198], ["O", 0.1808, 0.9926, 0.6917], ["O", 0.8385, 0.1619, 0.4856], ["O", 0.4132, 0.4469, 0.3645], ["Al", 0.4706, 0.9622, 0.4478], ["O", 0.0363, 0.5788, 0.3574], ["O", 0.9844, 0.9973, 0.3368], ["O", 0.2278, 0.2087, 0.4053], ["O", 0.3664, 0.1296, 0.613], ["Al", 0.8243, 0.918, 0.8013], ["O", 0.4859, 0.4614, 0.731], ["O", 0.5239, 0.6747, 0.309], ["Al", 0.6187, 0.6854, 0.6502], ["O", 0.0423, 0.8514, 0.4126], ["O", 0.7368, 0.5526, 0.881], ["Al", 0.8976, 0.2532, 0.3412], ["O", 0.9467, 0.4088, 0.7067], ["O", 0.346, 0.4632, 0.4705], ["O", 0.1035, 0.8969, 0.899], ["O", 0.8998, 0.5281, 0.6191], ["O", 0.8748, 0.0486, 0.6363], ["O", 0.3038, 0.6184, 0.3937], ["Al", 0.4613, 0.0399, 0.6022], ["O", 0.5519, 0.8994, 0.3968], ["O", 0.7923, 0.0832, 0.3285], ["O", 0.665, 0.9166, 0.7931], ["Al", 0.3284, 0.218, 0.2678], ["O", 0.2743, 0.8157, 0.3203], ["O", 0.4388, 0.3881, 0.2626], ["O", 0.6794, 0.9002, 0.4955], ["Mg", 0.9432, 0.5679, 0.7628], ["O", 0.1713, 0.6242, 0.5497], ["O", 0.3138, 0.151, 0.3313], ["O", 0.9796, 0.3595, 0.2876], ["Al", 0.9593, 0.6584, 0.3933], ["Al", 0.8915, 0.3186, 0.4567], ["O", 0.5801, 0.6704, 0.4203], ["O", 0.1509, 0.8642, 0.5188], ["Al", 0.8765, 0.0267, 0.4848], ["O", 0.5525, 0.1129, 0.3485], ["Mg", 0.2258, 0.8159, 0.6725], ["O", 0.9658, 0.7229, 0.81], ["Mg", 0.9778, 0.5337, 0.5503], ["Al", 0.1221, 0.345, 0.2936], ["O", 0.2852, 0.2789, 0.6602], ["O", 0.1046, 0.5586, 0.8847], ["Al", 0.5811, 0.7379, 0.7788], ["O", 0.1714, 0.2213, 0.2803], ["Al", 0.308, 0.7421, 0.7836], ["Mg", 0.6677, 0.5487, 0.4016], ["O", 0.2036, 0.1986, 0.7629], ["O", 0.1074, 0.6861, 0.4438], ["Al", 0.492, 0.5084, 0.5153], ["Al", 0.6202, 0.0105, 0.3322], ["O", 0.815, 0.2896, 0.3932], ["O", 0.7244, 0.6168, 0.6673], ["O", 0.2414, 0.4447, 0.7179], ["O", 0.5942, 0.1315, 0.4548], ["O", 0.9633, 0.0374, 0.8325], ["O", 0.7184, 0.7374, 0.8118], ["O", 0.1345, 0.5837, 0.7781], ["O", 0.8997, 0.3922, 0.8069], ["O", 0.5588, 0.3331, 0.3949], ["O", 0.8277, 0.3843, 0.5063], ["Al", 0.123, 0.8395, 0.8408], ["Al", 0.4139, 0.5017, 0.2979], ["Al", 0.316, 0.3406, 0.7246], ["Al", 0.1383, 0.1547, 0.3466], ["O", 0.5479, 0.078, 0.662], ["O", 0.6966, 0.9949, 0.6977], ["Al", 0.5933, 0.825, 0.5528], ["O", 0.3143, 0.8753, 0.6049], ["O", 0.2605, 0.505, 0.2896], ["O", 0.8231, 0.5286, 0.4259], ["O", 0.8955, 0.6422, 0.5259], ["Al", 0.6442, 0.4839, 0.7158], ["O", 0.2214, 0.3669, 0.5676], ["Al", 0.7869, 0.6296, 0.8225], ["Al", 0.437, 0.2368, 0.5578], ["Mg", 0.2702, 0.5372, 0.5282], ["O", 0.4791, 0.4101, 0.5736], ["Al", 0.2194, 0.1062, 0.6399], ["Al", 0.1729, 0.8596, 0.4501], ["Mg", 0.3513, 0.8814, 0.2513], ["Al", 0.0607, 0.1866, 0.7985], ["Al", 0.3509, 0.4104, 0.613], ["Mg", 0.6926, 0.168, 0.5241], ["Al", 0.3921, 0.2829, 0.3813], ["Mg", 0.4074, 0.7571, 0.3374], ["Al", 0.5657, 0.1955, 0.7085], ["O", 0.0125, 0.7063, 0.6993], ["H", 0.3934, 0.1139, 0.2045], ["H", 0.5777, 0.741, 0.2833], ["H", 0.9147, 0.0215, 0.3273], ["H", 0.1836, 0.6644, 0.1963], ["H", 0.7558, 0.4824, 0.8896], ["H", 0.0598, 0.9501, 0.8966], ["H", 0.2072, 0.7029, 0.8655], ["H", 0.1233, 0.5329, 0.9176]]}, "definitions": "The barrier for holes is the channel's valence edge less the insulator's, and that for electrons is the insulator's conduction edge less the channel's. By our own rule, the glass's valence edge passes over one filled level for every 20 anions, which in oxides usually puts it 0.2 to 0.7 eV under the highest, and with nitrogen can put it further. Its conduction edge passes over up to as many empty levels that are spread over fewer than ten atoms.", "run_times": ["r²SCAN and HSE06 on the channel in our DFT code, 2 runs (3 to 12 atoms): 10 to 58 s each on 16 vCPUs (AMD EPYC).", "melt, quench and vibrations of the glass with PET-MAD, 6 runs (120 atoms): 1,024 to 1,135 s each on 4 vCPUs (Intel Xeon).", "r²SCAN relaxation of the glass in our DFT code, 6 runs (120 atoms): 125 to 513 s each on 16 vCPUs (AMD EPYC, Intel Xeon).", "levels of the glass in our DFT code, once with HSE06 and twice with dielectric-dependent PBE0, 6 runs (120 atoms): 179 to 343 s each on 16 vCPUs (AMD EPYC, Intel Xeon).", "melt and quench of the film with PET-MAD, 16 runs (156 atoms): 2,537 to 3,203 s each on 4 vCPUs (AMD EPYC).", "relaxation of the sheet on the film with PET-MAD and D3, 16 runs (192 atoms): 415 to 857 s each on 4 vCPUs (AMD EPYC).", "r²SCAN+rVV10 relaxation of the stack in our DFT code, 16 runs (192 atoms): 64 to 201 s each on 16 vCPUs (AMD EPYC, Intel Xeon)."]}